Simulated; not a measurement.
{"formula": "Ta4CoGe", "space_group": "P4/mcc", "property": "electric field gradients and quadrupole couplings", "method": {"name": "r²SCAN", "program": "dft", "known_error": "In our tests on 74 crystals, 83 quadrupole couplings of various elements lay typically 10% from the measured ones, and within 25% four times in five, though small ones can be far off."}, "notes": ["The gradients are for atoms at rest. Vzz is the tensor's principal value of largest size. A coupling is the size of eQVzz/h, for the isotope's tabulated quadrupole moment Q (Stone, IAEA, INDC(NDS)-0833, 2021).", "Spin–orbit coupling is left out, which can move the gradients at and beside Ta. In our tests it moved some heavy elements' by next to nothing, and Bi's in Bi₂Se₃ by over half.", "The remaining notes are on the crystal's structure and ground state.", "r²SCAN puts the magnetic metals Cr, Fe and Co too low in energy beside many of their compounds, so one that has been made can seem unstable, most of all where that element is among its competing phases."], "caution": "Some of these results are doubtful; see the notes after them.", "values": {"sites": {"Ta": {"Vzz_1e21_V_per_m2": 13.4, "asymmetry": 0.51, "isotope": "181Ta", "quadrupole_coupling_size_MHz": 1025, "highest_NQR_line_MHz": 214}, "Co": {"Vzz_1e21_V_per_m2": 4.99, "asymmetry": 0.0, "Vzz_axis": "along c (towards a neighbouring Co)", "isotope": "59Co", "quadrupole_coupling_size_MHz": 50.7, "highest_NQR_line_MHz": 10.9}, "Ge": {"Vzz_1e21_V_per_m2": 10.8, "asymmetry": 0.0, "isotope": "73Ge", "quadrupole_coupling_size_MHz": 51.1, "highest_NQR_line_MHz": 8.52}}}, "structure": {"cell": {"a": 6.211, "c": 5.022}, "sites": [["Ta", "8m", 0.1466, 0.3284, 0], ["Co", "2a", 0, 0, 0.25], ["Ge", "2c", 0.5, 0.5, 0.25]], "relaxed_in": "r²SCAN", "starting_structure": "a calculated one, made by putting other elements into a structure from the Materials Project or the Crystallography Open Database and relaxing it with the learned potential PET-OMat"}, "ground_state": {"method": "r²SCAN", "program": "dft", "energy_above_hull_meV_per_atom": 32, "magnetic_order": "none"}, "notes_on_the_results": {"notes": ["By Löwdin's projections, Co's d orbitals hold 7.79 electrons, and dxy + dx²−y² − (dxz + dyz)/2 − dz² is +0.14, with z along the axis of Vzz. These counts move charge from anions to cations, so they compare only between sites with like neighbours, and to about 0.03 electron. A positive imbalance makes Vzz more positive, but uneven p orbitals, which aren't counted, often outweigh it.", "At Ta and Ge, a coarser mesh of k-points may change the gradient by up to a quarter, or by 0.04 × 10²¹ V/m² where it is small.", "The remaining notes are on the crystal's structure and ground state.", "The crystal lies 32 meV per atom above another structure of this formula, one from our own calculations in space group P4/nbm."]}, "run_times": {"this_property": ["r²SCAN single point with electric field gradients (12 atoms, 900 k-points): 11 s on 16 vCPUs (AMD EPYC).", "r²SCAN single point with electric field gradients (12 atoms, 448 k-points): 20 s on 4 vCPUs (AMD EPYC).", "r²SCAN single point (12 atoms, 448 k-points): 33 s on 4 vCPUs (AMD EPYC).", "Together these used 6.5 vCPU-minutes."]}}